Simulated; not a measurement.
{"formula": "V2Fe3Ni3", "space_group": "Pmmm", "property": "relaxed structure and formation energy", "method": {"name": "r²SCAN", "program": "dft", "known_error": "On magnetic metals in our tests, it missed measured formation enthalpies by 0.08 eV per atom and volumes by 2% on average. Its competing phases and elements may have used any of our builds. Put on one zero, their energies agreed within 0.13 meV per atom in nine of ten, but about one magnetic run in fifty ended in another state."}, "notes": ["A learned potential took the relaxation's first steps, and DFT finished it. No distortion of lower symmetry was looked for, except any that an order of spins or orbitals brings, so the crystal may be unstable against one.", "The hull is built from a list of measured and predicted phases of these elements, in the same method. Most of those were relaxed by a learned potential and then loosely by DFT, which in a few left the potential's cell as it was.", "In our tests the cohesive energies of 22 transition metals missed by 0.4 eV per atom on average, and a compound carries its elements' errors in proportion.", "The states at the Fermi level are averaged over about 0.1 eV.", "A label such as Fe1 counts that element's sites, in the structure's order.", "The formation energy is relative to bcc V, ferromagnetic bcc Fe and ferromagnetic fcc Ni.", "Our list of phases has no other structure of this formula, so none was compared.", "r²SCAN puts the magnetic metals Cr, Fe and Co too low in energy beside many of their compounds, so one that has been made can seem unstable, most of all where that element is among its competing phases. In our tests, the formation energies of CoSb, Co₂P, Zr₂Co, HfCo₂, FeGe, FeSi and Cr₃Si lay about 0.1 to 0.2 eV per atom above measured ones, but those of Pt's alloys with Cr or Fe (CrPt₃, FePt, FePt₃ and Fe₃Pt) lay about as far below.", "r²SCAN can give a metal moments that are too large, or that the real one lacks, and can choose the wrong order."], "values": {"formation_energy_eV_per_atom": -0.123, "energy_above_hull_meV_per_atom": 46, "cohesive_energy_eV_per_atom": 4.78, "band_gap_eV": 0.0, "states_at_fermi_level_per_eV_per_atom": 0.54, "unenhanced_sommerfeld_coefficient_mJ_per_K2_per_mol_of_atoms": 1.26, "density_g_per_cm3": 8.08, "volume_Å3_per_atom": 11.45, "magnetic_order": "ferrimagnetic", "kind_of_order_is_decided_in_this_method": true, "net_moment_μB_per_formula_unit": 3.7, "dimensions_of_bonding": 3, "is_polar": false, "nearest_neighbours_Å": {"Ni–Ni": 2.49, "Fe–Ni": 2.5, "V–Fe": 2.51}, "neighbours": {"V": "6 Fe (2 at 2.51 and 4 at 2.53 Å) and 6 Ni (4 at 2.54 and 2 at 2.55 Å) [cuboctahedron]", "Fe1": "4 V at 2.51 Å, 4 Fe at 2.54 Å and 4 Ni at 2.57 Å [cuboctahedron]", "Fe2": "8 Ni (4 at 2.50 and 4 at 2.54 Å) and 4 V at 2.53 Å [cuboctahedron]", "Fe3": "4 V at 2.53 Å, 4 Fe at 2.54 Å and 4 Ni at 2.55 Å [cuboctahedron]", "Ni1": "4 Ni at 2.49 Å, 4 Fe at 2.54 Å and 4 V at 2.55 Å [cuboctahedron]", "Ni2": "2 Ni at 2.49 Å, 6 Fe (2 at 2.50, 2 at 2.55 and 2 at 2.57 Å) and 4 V at 2.54 Å [cuboctahedron]"}, "shortest_distances_of_other_pairs_Å": {"V–V": 3.53}, "lowest_mixture_of_other_formulas": [{"formula": "VFe3", "space_group": "Immm", "share_of_atoms": 0.5, "formation_energy_eV_per_atom": -0.115, "structure_is_from": "our own calculations"}, {"formula": "VNi3", "space_group": "I4/mmm", "share_of_atoms": 0.5, "formation_energy_eV_per_atom": -0.223, "structure_is_from": "the Materials Project"}], "energy_above_that_mixture_meV_per_atom": 46}, "structure": {"cell": {"a": 3.559, "b": 3.611, "c": 7.127}, "sites": [["V", "2q", 0, 0, 0.2478], ["Fe", "1b", 0.5, 0, 0], ["Fe", "1d", 0.5, 0, 0.5], ["Fe", "1e", 0, 0.5, 0], ["Ni", "1g", 0, 0.5, 0.5], ["Ni", "2t", 0.5, 0.5, 0.2564]], "relaxed_in": "r²SCAN", "before_relaxation": {"source": "a calculated one from the Alexandria database", "space_group": "Pmmm", "cell": {"a": 3.571, "b": 3.621, "c": 7.046}, "sites": [["V", "2q", 0, 0, 0.2427], ["Fe", "1b", 0.5, 0, 0], ["Fe", "1d", 0.5, 0, 0.5], ["Fe", "1e", 0, 0.5, 0], ["Ni", "1g", 0, 0.5, 0.5], ["Ni", "2t", 0.5, 0.5, 0.2535]]}}, "notes_on_the_results": {"notes": ["The relaxed crystal is itself among the listed phases, one from Alexandria."]}, "run_times": {"relaxation_and_ground_state": ["The learned potential PET-OMat, first guess at the structure, which DFT may not use (8 atoms): 8 s on 4 vCPUs (AMD EPYC).", "r²SCAN single point, 2 runs (8 atoms, spin-polarised): 51 s (100 k-points) and 1.8 min (294 k-points, light settings) on 4 vCPUs (Intel Xeon).", "r²SCAN relaxation, 2 runs (spin-polarised): 25 s (8 atoms, 448 k-points, 6 steps) and 2.2 min (16 atoms, 216 k-points, 9 steps) on 16 vCPUs (Intel Xeon).", "r²SCAN single point, 21 runs (8 atoms, light settings): from 16 s (392 k-points) to 54 s (392 k-points, spin-polarised) on 4 vCPUs (Intel Xeon), summing to 12 min.", "r²SCAN single point, 18 runs (spin-polarised): from 17 s to 78 s (both of those: 16 atoms, 192 k-points, light settings) on 16 vCPUs, summing to 11 min.", "r²SCAN single point with band energies (8 atoms, 900 k-points, bands at 414 k-points, spin-polarised): 22 s on 16 vCPUs (Intel Xeon).", "Together these used 4.7 vCPU-hours."]}}